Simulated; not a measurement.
{"formula": "Ru4Ga3Sn", "space_group": "P4/mmm", "property": "relaxed structure and formation energy", "method": {"name": "r²SCAN", "program": "dft", "known_error": "On alloys and other crystals with few anions or none in our tests, it missed measured formation enthalpies by 0.05 eV per atom and volumes by 1.5% on average. Its competing phases and elements may have used any of our builds. Put on one zero, their energies agreed within 0.13 meV per atom in nine of ten, but about one magnetic run in fifty ended in another state."}, "notes": ["A learned potential took the relaxation's first steps, and DFT finished it. No distortion of lower symmetry was looked for, except any that an order of spins or orbitals brings, so the crystal may be unstable against one.", "The values with spin–orbit coupling rest on a further run, with no atom moved. All the others leave it out.", "The hull is built from a list of measured and predicted phases of these elements, in the same method. Most of those were relaxed by a learned potential and then loosely by DFT, which in a few left the potential's cell as it was.", "In our tests the cohesive energies of 22 transition metals missed by 0.4 eV per atom on average, and a compound carries its elements' errors in proportion.", "The states at the Fermi level are averaged over about 0.1 eV.", "A label such as Ga1 counts that element's sites, in the structure's order.", "The formation energy is relative to hcp Ru, α-Ga and grey Sn.", "Our list of phases has no other structure of this formula, so none was compared.", "r²SCAN puts grey tin, the reference for Sn, about 0.1 eV per atom too far below white tin, the metal (against the real difference in Mehl et al., arXiv:2010.07168). So a metal's formation energy can be about 0.1 eV too high for each Sn atom, as our fit to measured intermetallics also finds, with a wide scatter. That changes its energy above the hull only where elemental Sn is a competing phase."], "structure": {"cell": {"a": 4.317, "c": 6.107}, "sites": [["Ru", "4i", 0, 0.5, 0.2423], ["Ga", "1a", 0, 0, 0], ["Ga", "1b", 0, 0, 0.5], ["Ga", "1c", 0.5, 0.5, 0], ["Sn", "1d", 0.5, 0.5, 0.5]], "relaxed_in": "r²SCAN", "before_relaxation": {"source": "a calculated one from the Alexandria database", "space_group": "P4/mmm", "cell": {"a": 4.363, "c": 6.169}, "sites": [["Ru", "4i", 0, 0.5, 0.2418], ["Ga", "1a", 0, 0, 0], ["Ga", "1b", 0, 0, 0.5], ["Ga", "1c", 0.5, 0.5, 0], ["Sn", "1d", 0.5, 0.5, 0.5]]}}, "values": {"formation_energy_eV_per_atom": -0.254, "energy_above_hull_meV_per_atom": 25, "cohesive_energy_eV_per_atom": 4.87, "band_gap_eV": 0.0, "states_at_fermi_level_per_eV_per_atom": 0.78, "unenhanced_sommerfeld_coefficient_mJ_per_K2_per_mol_of_atoms": 1.84, "density_g_per_cm3": 10.68, "volume_Å3_per_atom": 14.23, "magnetic_order": "none", "formation_energy_with_spin_orbit_eV_per_atom": -0.251, "band_gap_with_spin_orbit_eV": 0.0, "states_at_fermi_level_with_spin_orbit_per_eV_per_atom": 0.78, "dimensions_of_bonding": 3, "is_polar": false, "nearest_neighbours_Å": {"Ru–Ga": 2.62, "Ru–Sn": 2.67}, "neighbours": {"Ru": "6 Ga (4 at 2.62 and 2 at 2.67 Å), 2 Sn at 2.67 Å and 6 Ru (1 at 2.96, 4 at 3.05 and 1 at 3.15 Å)", "Ga1": "8 Ru at 2.62 Å and 6 Ga at 3.05 Å", "Ga2": "8 Ru at 2.67 Å, 4 Sn at 3.05 Å and 2 Ga at 3.05 Å", "Ga3": "8 Ru at 2.62 Å, 4 Ga at 3.05 Å and 2 Sn at 3.05 Å", "Sn": "8 Ru at 2.67 Å and 6 Ga at 3.05 Å"}, "lowest_mixture_of_other_formulas": [{"formula": "RuGa2", "space_group": "Fddd", "share_of_atoms": 0.562, "formation_energy_eV_per_atom": -0.439, "structure_is_from": "the Materials Project"}, {"formula": "Ru", "share_of_atoms": 0.229}, {"formula": "Ru2Sn3", "space_group": "P-4c2", "share_of_atoms": 0.208, "formation_energy_eV_per_atom": -0.151, "structure_is_from": "the Materials Project"}], "energy_above_that_mixture_meV_per_atom": 25}, "notes_on_the_results": {"notes": ["No lower state came from starting with parallel or opposed spins."]}, "run_times": {"relaxation_and_ground_state": ["The learned potential PET-MAD, first guess at the structure, which DFT may not use (8 atoms): 10 s on 4 vCPUs (Intel Xeon).", "r²SCAN single point, 11 runs: from 6 s (8 atoms, 256 k-points, light settings) to 19 s (16 atoms, 128 k-points, spin-polarised, light settings) on 4 vCPUs (AMD EPYC), summing to 2.2 min.", "r²SCAN relaxation (8 atoms, 360 k-points, 5 steps): 12 s on 4 vCPUs (AMD EPYC).", "r²SCAN single point with band energies (8 atoms, 392 k-points, bands at 193 k-points): 17 s on 4 vCPUs (AMD EPYC).", "r²SCAN single point with density of states (8 atoms, 245 k-points, 1,960-point k-mesh for the density of states): 13 s on 4 vCPUs (AMD EPYC).", "r²SCAN+SOC single point with density of states (8 atoms, 245 k-points, 1,960-point k-mesh for the density of states): 21 s on 16 vCPUs (AMD EPYC).", "Together these used 18 vCPU-minutes."]}}